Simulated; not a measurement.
{"property": "adsorption energy", "adsorbate": "ZrCp(NMe2)3", "adsorbate_name": "(cyclopentadienyl)tris(dimethylamido)zirconium", "adsorbate_formula": "C11H23N3Zr", "surface": "a free sheet of graphene", "series": ["Adsorption of compounds of Zr on a free sheet of graphene, changing the ligands", "Adsorption of ZrCp(NMe2)3 on layered materials, changing the material"], "definition": "The energy of the slab with one adsorbate, less those of the relaxed clean slab and the free adsorbate, so that a negative one means binding. It has no zero-point, thermal or spin–orbit term.", "method": "Plane-wave PAW DFT, with a dipole correction and Gaussian smearing of 0.2 eV, extrapolated to none. r²SCAN+rVV10 relaxed the slabs at a cutoff of 570 eV with a shifted 3×3 mesh. rev-vdW-DF2 and RPBE-D3 are self-consistent single points on those structures, at 510 eV. D3 is the dftd3 library's, with zero damping for RPBE. The free adsorbate is in a box, at Γ with 0.01 eV of smearing, relaxed from a conformer that the learned potential OrbMol chose. The DFT code's cutoffs are the middle of a smooth edge, and its single points have its search for lower electronic states. The slab's runs have no spin.", "slab": "The sheet has the bulk crystal's lattice, and one atom is held so that it can't drift. Its cell has 50 C, and one adsorbate on one side, which is 0.77 per nm².", "search": "The learned potential PET-MAD with D3 and another learned potential proposed poses from 240 starts and 48 further moves. DFT took a few steps in 14 trials, and went on to relax 4. The search was for the whole molecule, and didn't look for its reactions, whose products may lie much lower. A further search with PET-MAD, from 80 more starts, let the molecule's ligands slip on its metal, and DFT's trials include its best whole poses. Starts were put in contact, so a barrier may lie between the gas and a structure here.", "known_errors": "Against 9 measured energies of hydrocarbons, N₂ and CO on graphite or graphene, r²SCAN+rVV10 passed our check. It missed them by 0.01 eV on average (3% of their mean), and changes between like cases by 0.02 eV (7%). The other methods' errors in the energies were 6% in rev-vdW-DF2 and 6% in RPBE-D3. None of those adsorbates had Zr, so this case counts as unchecked. In 76 adsorptions of molecules on silicon and, less often, its oxide and nitride, mostly weak ones, the mean differences from our values corrected to CCSD(T) were 8% (0.05 eV) for r²SCAN+rVV10, 10% for rev-vdW-DF2, 12% for ωB97M-V, 15% for RPBE-D3 and 17% for HSE06-D3. In 70 random cases, two searches that were at least as thorough as this one differed by over 0.05 eV in five (by up to 1.2 eV, or about 50%), and in a sixth only one of them found a minimum with the molecule whole. So a lower structure is missed in a few per cent or more. In 25 cases, 1.3 to 2 times the area moved the energy by 0.02 eV on average (1%), and 0.19 at most. In 27 cases on nine crystalline faces, a slab half as thick again moved it by 0.01 eV on average (1%) and 0.08 at most, but on rutile TiO₂(110) the thickness moved it by up to 0.3 eV (12%).", "adsorption_energy_eV": {"r²SCAN+rVV10": -0.71, "rev-vdW-DF2": -0.66, "RPBE-D3": -0.68}, "agreement": "The 3 functionals agree on the sign. They span 0.05 eV, or 7% of r²SCAN+rVV10's value.", "log10_of_the_desorption_rate_per_s": {"about": "Only an estimate, which takes the binding energy for the barrier. Its prefactor of 1e16 per second is assumed, and could be off by two or three powers of ten. Each 0.1 eV of error in the energy is about another, and r²SCAN+rVV10 mostly binds too strongly, so the true rate is probably higher, and may lie outside the range. A reaction may come first.", "150 °C": {"r²SCAN+rVV10": 8, "range_over_the_functionals": [8, 8]}, "300 °C": {"r²SCAN+rVV10": 10, "range_over_the_functionals": [10, 10]}}, "in_r²SCAN+rVV10": {"geometry": {"about": "A bond here is a distance within 0.4 Å of the sum of two covalent radii, or 0.3 Å with H.", "binding": "No atom of it is within bonding distance of the surface, and it has no ordinary hydrogen bond.", "pair_that_comes_nearest_to_a_bond_ang": {"adsorbate H to surface C": 2.78}, "height_of_its_lowest_C_over_the_outermost_C_ang": 3.22, "its_most_changed_bonds_free_and_adsorbed_ang": {"Zr–C": [[2.567, 2.542], [2.536, 2.512], [2.588, 2.566], [2.585, 2.565]], "Zr–N": [[2.061, 2.086], [2.061, 2.044], [2.073, 2.087]]}, "largest_move_in_the_slab_but_for_H_ang": {"C": 0.02}, "shortest_distance_to_its_periodic_images_ang": 5.08}, "parts_of_the_energy_eV": {"straining_the_slab": 0.0, "straining_the_adsorbate": 0.08, "between_its_periodic_images_without_the_slab": -0.02, "joining_the_two_in_those_shapes": -0.77}, "rVV10's_term_within_the_whole_eV": -0.56, "bader_charges_e": {"net_on_the_adsorbate's_atoms": 0.01}, "dipole_of_the_free_adsorbate_debye": 0.41, "work_function_clean_and_covered_eV": [4.27, 4.06], "other_relaxed_structures": [{"binding": "No atom of it is within bonding distance of the surface, and it has no ordinary hydrogen bond.", "energy_from_the_same_zero_eV": -0.68}], "structure": {"about": "In Å, from the slab's nearest atom, with z along the outward normal.", "cell_ang": [[12.274, 0.0, 0.0], [-6.137, 10.629, 0.0], [0.0, 0.0, 24.0]], "adsorbate": ["Zr -0.42 -0.26 4.64", "C -0.56 0.49 7.09", "C 0.14 -0.75 7.10", "C -0.75 -1.75 6.68", "C -2.00 -1.14 6.39", "C -1.88 0.24 6.67", "H -0.15 1.45 7.36", "H 1.18 -0.89 7.37", "H -0.52 -2.80 6.56", "H -2.88 -1.64 6.04", "H -2.65 0.98 6.54", "C 1.66 0.94 3.23", "N 1.35 0.76 4.63", "C 2.35 1.33 5.49", "H 1.73 2.01 2.96", "H 2.62 0.47 2.95", "H 0.89 0.50 2.59", "H 2.46 2.42 5.31", "H 3.34 0.89 5.31", "H 2.10 1.18 6.54", "C -3.18 0.47 3.46", "N -1.81 0.91 3.61", "C -1.72 2.35 3.58", "H -3.82 0.84 4.28", "H -3.62 0.83 2.52", "H -3.25 -0.62 3.44", "H -2.13 2.76 2.65", "H -2.29 2.81 4.41", "H -0.68 2.68 3.66", "C 1.18 -2.69 3.57", "N -0.11 -2.05 3.61", "C -1.17 -3.02 3.48", "H 1.32 -3.25 2.63", "H 1.32 -3.41 4.39", "H 1.99 -1.95 3.63", "H -1.10 -3.58 2.53", "H -1.16 -3.77 4.29", "H -2.16 -2.54 3.49"], "nearest_atoms_of_the_slab": ["C 0.00 0.00 0.00", "C -3.68 2.13 0.02", "C -2.45 1.42 0.01", "C 0.00 -4.25 0.01", "C 0.00 -2.83 0.01", "C 1.23 -2.12 0.01", "C -1.23 2.13 0.00", "C -4.91 1.42 0.02", "C 1.23 -0.71 0.00", "C -1.23 -4.96 0.01", "C -2.45 0.00 0.02", "C 2.46 -2.83 0.01", "C 0.00 1.42 0.00", "C -1.23 3.54 0.01", "C -1.23 -2.12 0.01", "C -4.91 0.00 0.02", "C -3.68 -0.71 0.02", "C -2.45 -4.25 0.02", "C -2.45 -2.83 0.02", "C 2.46 0.00 0.00", "C 1.23 2.13 -0.01", "C 2.46 -4.25 0.02", "C -2.45 4.25 0.02", "C 2.46 1.42 0.00", "C 1.23 -4.96 0.02", "C -3.68 3.54 0.02", "C 3.68 -0.71 0.01", "C 1.23 3.54 0.00"]}}, "orbital_levels_from_the_vacuum_eV": {"about": "An empty level within 1.2 eV of the vacuum is left out.", "r²SCAN+rVV10": {"free_adsorbate": {"highest_filled": -4.51}}}, "runs_below": "They are those on the slab with its adsorbate, and any that ran out of memory. The references' had like inputs, and are left out with their warnings. The first steps were stopped after six on purpose, which the DFT code can call a failure.", "run_times": ["run in the DFT code that needed more memory: 65 s on 8 vCPUs (AMD EPYC).", "relaxations with a learned potential, and not DFT (88 atoms): 48 s on one shared H100.", "search for poses with the learned potential PET-MAD-S 1.6.0 and D3, 2 runs (88 atoms): 1,371 to 2,136 s each on 16 vCPUs (AMD EPYC).", "r²SCAN+rVV10 first steps from several poses in the DFT code, 4 runs (88 atoms): 339 to 1,135 s each on 8 vCPUs (AMD EPYC, Intel Xeon).", "r²SCAN+rVV10 relaxation, 5 runs (88 atoms): 136 to 811 s each on 8 vCPUs (AMD EPYC, Intel Xeon).", "r²SCAN+rVV10 single point, 4 runs (88 atoms): 115 to 402 s each on 8 vCPUs (AMD EPYC, Intel Xeon).", "rev-vdW-DF2 and RPBE single points (88 atoms): 58 s on 8 vCPUs (AMD EPYC)."]}